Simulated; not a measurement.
{"formula": "IrInSn", "space_group": "F-43m", "property": "optical response and colour of a metal", "method": {"name": "r²SCAN", "program": "dft", "known_error": "In our tests on 21 metals, its reflectance near 633 nm missed the measured one by 4 percentage points in the median, but by 19 to 28 in copper, TiN and AuAl₂, and in an earlier test by 38 in VN."}, "notes": ["The spectrum is that of independent particles, without local fields or spin–orbit coupling. The free electrons' damping isn't calculated, but taken as 0.1 eV. The transitions between bands are smeared by 0.1 eV, and their lifetimes, which would smooth peaks and dips, are left out.", "A reflectance is a flat surface's at normal incidence, and the colour is that of its mirror reflection in daylight. They and ε are means over polarisations. The film is free-standing and has that mean ε, and the sunlight is AM1.5G. The sphere is far smaller than the wavelength, and a value for a range is a mean over photon energy. The dip is the lowest clear local minimum from 390 to 750 nm, and its place is only rough.", "The lowest plasmon is taken as the first energy at which ε₁ rises through zero with an ε₂ under 2, or under 5 if that zero is sharp. The strongest peak of energy loss can lie far higher. Over 8 eV ε₁ often grazes zero, so the plasmon can be many eV wide, and another zero could have counted. Its energy hasn't been tested against measurement."], "values": {"unscreened_plasma_energy_of_free_electrons_eV": 7.02, "lowest_plasmon_eV": 14.23, "interband_onset_eV": null, "reflectance_percent": {"450 nm": 41, "550 nm": 43, "633 nm": 41, "650 nm": 44}, "permittivity_at_633_nm": {"ε1": -1.0, "ε2": 7.7}, "dip_in_reflectance": {"wavelength_nm": 620, "reflectance_percent": 40}, "interband_ε2": {"0.5 eV": 17, "0.75 eV": 30, "1 eV": 19, "1.25 eV": 9.7, "1.5 eV": 6.0, "2 eV": 7.7, "3 eV": 11, "5 eV": 5.2}, "plasmonic_quality_−ε1/ε2_at_633_nm": 0.14, "colour_CIELAB": {"L*": 71, "a*": -1, "b*": 1, "C*": 2}, "sunlight_absorbed_by_an_opaque_piece_percent": 35, "daylight_through_a_10_nm_film_percent": 40, "absorption_of_a_small_sphere_in_water_um2_per_um3": {"400 to 700 nm": 23, "700 to 1350 nm": 6.0}, "mean_interband_ε2_from_800_to_2500_nm": 17}, "structure": {"cell": {"a": 6.346}, "sites": [["Ir", "4a", 0, 0, 0], ["In", "4c", 0.25, 0.25, 0.25], ["Sn", "4d", 0.75, 0.75, 0.75]], "relaxed_in": "r²SCAN", "starting_structure": "a calculated one from the Alexandria database"}, "ground_state": {"method": "r²SCAN", "program": "dft", "energy_above_hull_meV_per_atom": 32, "magnetic_order": "none"}, "notes_on_the_results": {"notes": ["The mean ε₁ first rises through zero at 2.05 eV, but with an ε₂ of 9.1 that is too damped to count as a plasmon. The lowest zero that is sharp, or has little loss, is the plasmon at 14.23 eV.", "Up to 8 eV, the mean ε₂ of the transitions between bands has local peaks of 30 at 0.8 eV, 14 at 3.3 eV and 15 at 6.2 eV. It is already over 1 at 0.3 eV, the lowest energy that is looked at, so no onset is given. A clear window, in which it stays under 1 just above the plasmon, is looked for only where the plasmon lies under 5 eV.", "Between 0.5 and 5 eV, a small sphere of it in water absorbs with its most prominent peak at 4.56 eV, where its cross-section for each volume is 74 μm² per μm³ and ε is −0.86 + 5.2i. The sphere's plasmon needs ε₁ near −3.5 and a small ε₂."]}, "run_times": {"this_property": ["r²SCAN single point with independent-particle optics (3 atoms, 1,024 k-points, 24 empty bands, k·p interpolation between the k-points): 47 s on 4 vCPUs (AMD EPYC)."]}}